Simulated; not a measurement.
{"formula": "SrCaMgBi2", "space_group": "Cmc2_1", "property": "Pockels effect", "method": {"name": "r²SCAN perturbation theory for χ⁽²⁾, the Raman tensors and the Born charges, and r²SCAN+rVV10 finite displacements for the vibrations at Γ, in a clamped cell at 0 K and at low optical frequency", "program": "The DFT code, with our own scripts for combining those by Veithen, Gonze and Ghosez's formula", "known_error": "In our tests on three crystals whose gaps in r²SCAN are under 1.5 eV, CdSe's r was 0.9 times the measured one, GaAs's 1.4 times, and CuCl's had the wrong sign."}, "notes": ["r is in Voigt's notation, with x, y and z along a, b and c. Symmetry gives the entries that aren't listed, and all change sign in the inverted crystal.", "Each largest value is over all polarisations of the light and directions of the field. The field's sense, which isn't given, is the one that makes r positive, and its parts' signs follow that.", "A field E changes the refractive index n by −n³rE/2.", "If spin–orbit coupling, which this response leaves out, makes the real gap narrower than r²SCAN's is without it, the electrons' response is probably larger, and if it closes or inverts the gap these values don't hold.", "The tests that give the known error had no compound of Bi.", "The remaining notes are on the crystal's structure and ground state.", "The ground state's two gaps alone don't show whether spin–orbit coupling has inverted the bands.", "Without spin–orbit coupling, the gap in r²SCAN+rVV10 of a compound of Pb, Bi or Po can be far wider than the real one, as it is in PbTe and Bi₂Te₃.", "With spin–orbit coupling a gap in r²SCAN+rVV10 is usually too narrow, unless the bands are inverted, so it needn't be nearer the real one than the gap without."], "values": {"largest_r_pm_per_V": 2.56, "largest_n3r_pm_per_V": 90.3, "largest_n3r_over_the_permittivity_along_the_field_pm_per_V": 4.29, "of_the_largest_r": {"light_polarised": "along c", "field": "along c", "electrons_part_pm_per_V": 1.3, "ions_part_pm_per_V": 1.26, "clamped_permittivity_along_the_field": 21.1, "vibrations_that_give_most": [{"frequency_cm-1": 60, "part_pm_per_V": -2.03, "kinetic_energy": "73% on Bi and 22% on Sr"}, {"frequency_cm-1": 135, "part_pm_per_V": 1.53, "kinetic_energy": "70% on Ca and 14% on Bi"}, {"frequency_cm-1": 170, "part_pm_per_V": 0.6, "kinetic_energy": "78% on Mg and 13% on Ca"}]}, "r_pm_per_V": {"r33": 2.56, "r23": -1.56, "r51": 1.08, "r42": -0.76, "r13": 0.14}, "electrons_parts_pm_per_V": {"r33": 1.3, "r23": -0.73, "r51": 0.9, "r42": -0.72, "r13": 0.9}, "ions_parts_pm_per_V": {"r33": 1.26, "r23": -0.83, "r51": 0.18, "r42": -0.05, "r13": -0.77}, "refractive_indices_for_light_polarised": {"along a": 3.269, "along b": 3.251, "along c": 3.281}}, "structure": {"cell": {"a": 4.798, "b": 18.331, "c": 7.412}, "sites": [["Sr", "4a", 0, 0.1978, 0], ["Ca", "4a", 0, 0.02, 0.2968], ["Mg", "4a", 0, 0.4035, 0.1245], ["Bi", "4a", 0, 0.1715, 0.5179], ["Bi", "4a", 0, 0.4371, 0.517]], "relaxed_in": "r²SCAN+rVV10", "starting_structure": "a guess, made by putting other elements into another crystal's structure, and relaxing or resizing it with learned potentials"}, "ground_state": {"method": "r²SCAN+rVV10", "program": "dft", "energy_above_hull_meV_per_atom": 0, "magnetic_order": "none"}, "notes_on_the_results": {"notes": ["The electrons' response keeps r²SCAN's own gap, which is about 0.6 eV on its k-mesh, though a mesh can miss the band edges. The cell is clamped, as above its acoustic resonances, so the part that a piezoelectric strain adds is left out.", "The product n³r is largest for about the same light and field as r.", "The ratio of n³r to the clamped permittivity along the field is largest for about the same light and field as r."]}, "run_times": {"this_property": ["r²SCAN DFPT Raman tensors and χ⁽²⁾ with their ground state (10 atoms, 75 k-points, 1,521-point k-mesh for the density and further k-points of its own for the field's response): 14 min on 16 vCPUs (AMD EPYC).", "r²SCAN+rVV10 finite-difference Γ-point phonons with their ground state (10 atoms, 80 k-points): 98 s on 16 vCPUs (AMD EPYC).", "r²SCAN DFPT permittivity and Born charges with their ground state (10 atoms, 80 k-points, 630-point k-mesh for the density and further k-points of its own for the field's response): 2.7 min on 16 vCPUs (AMD EPYC).", "Together these used 4.9 vCPU-hours."]}}